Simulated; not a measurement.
{"material": "amorphous As₄₃Ge₂₇Te₃₀", "family": "infrared chalcogenide glasses", "design": {"base": "As", "second": "Te", "second_percent": 30, "third": "Ge", "third_percent": 27, "fourth": null, "fourth_percent": 0}, "nominal_atomic_percent": {"As": 43.0, "Ge": 27.0, "Te": 30.0}, "method": "One cell of this glass, which learned potentials quenched from the melt and DFT then relaxed. One cell's values scatter about the glass's. The melts were cooled under a load, which was chosen to bring six trial glasses near their measured densities. So fast a quench leaves more disorder than a real glass has, and the composition may really crystallise or unmix. VASP then calculated the cells in r²SCAN+rVV10 at one k-point, without spin. A cell counts as relaxed if no force is over 0.15 eV/Å. A learned potential proposes how the ions follow a strain or a field, and directions in which it slides are pinned. That can leave one cell's modulus a fifth too high. The moduli are Voigt's averages, an upper bound. Neighbours are counted within 0.4 Å of the sum of their covalent radii but not across four-membered rings, and their means are over the atoms. The mean bond length averages each kind of bond's median. The formation energy is from the elements' crystals and molecules, whose runs had their own cutoff and k-meshes, with no correction. The electrons' responses are plain r²SCAN's. The spectrum is of independent electrons on a finer mesh, with the empty bands raised by HSE06's shift. Tauc's line is fitted where α is 100,000 to 400,000 per cm. The index is at 1550 nm, from that spectrum alone. The index leaves out the defects' absorption, below the Tauc gap or under 0.25 eV in r²SCAN. A nearly gapless cell's index can be a fifth from the others'.", "check_against_measurements": {"summary": "Against measurements on chalcogenide films and glasses, this method's mean error, and its root-mean-square error in a change, were: density 3% low and 4% (32 cases, and 1 with no value); Young's modulus 14% low and 20% (32 cases); index 7% high and 11% (18 cases); dielectric constant κ 4% high and 24% (8 cases, and 2 with no value); Tauc gap 22% low and 29% (27 cases). Over amorphous materials of all sorts, they were 1% high and 2% for 50 bond lengths, and 1% high and 13% for 53 coordination numbers. Between like materials the Tauc gap did no better than predicting no change. There were too few cases to judge dielectric constant κ. No formation energy or thermal conductivity was compared.", "properties": {"density": {"bar": "met", "least_change_taken_as_resolved": "10%"}, "Young's modulus": {"bar": "missed, with an error in a change of 20%, against a bar of 13% and 44% for predicting no change", "least_change_taken_as_resolved": "22%"}, "refractive index": {"bar": "missed, with an error in a change of 11%, against a bar of 3.5% and 22% for predicting no change", "least_change_taken_as_resolved": "13%"}, "mean bond length": {"bar": "missed, with an error in a change of 2.7% among films, against a bar of 2% and 22% for predicting no change", "least_change_taken_as_resolved": "4%"}, "mean coordination number": {"bar": "missed, with an error in a change of 13% (15% among films), against a bar of 10% and 69% for predicting no change", "least_change_taken_as_resolved": "17%"}}, "failed": {"Tauc gap, between like materials": "an error in a change of 29%, against a bar of 9% and 24% for predicting no change"}}, "atoms_in_the_cell": {"As": 44, "Ge": 27, "Te": 30}, "density_g_per_cm3": 5.177, "youngs_modulus_gpa": 27.971, "mean_coordination": 3.03, "mean_bond_length_angstrom": 2.561, "formation_energy_ev_per_atom": 0.091, "static_dielectric_constant": 19.973, "refractive_index": 4.503, "tauc_gap_ev": 0.553, "bulk_modulus_gpa": 22.838, "shear_modulus_gpa": 10.792, "electronic_dielectric_constant": 15.153, "hse06_gap_between_levels_at_gamma_ev": 0.796, "failures": [], "structure_from_the_learned_potential": {"cubic_cell_side_angstrom": 14.273, "positions_angstrom": {"As": [[2.297, 6.12, 4.157], [0.68, 4.911, 9.927], [12.291, 3.609, 12.785], [6.206, 13.611, 12.176], [7.689, 7.17, 5.291], [9.885, 12.294, 7.889], [7.81, 4.616, 6.879], [7.016, 11.909, 2.138], [0.037, 2.075, 5.413], [0.502, 13.341, 3.592], [11.331, 13.764, 9.347], [2.154, 8.249, 5.487], [10.265, 10.164, 9.185], [4.951, 10.14, 9.61], [6.122, 11.298, 13.072], [5.385, 6.376, 4.952], [7.545, 13.024, 10.181], [5.337, 4.554, 6.641], [9.582, 10.924, 13.168], [5.201, 5.722, 8.873], [9.374, 2.374, 11.23], [7.903, 1.746, 4.522], [11.204, 4.121, 5.095], [14.178, 10.892, 8.977], [2.967, 13.14, 9.434], [2.919, 9.657, 11.001], [1.87, 0.729, 2.383], [13.543, 6.163, 1.434], [1.451, 11.66, 10.728], [2.118, 2.46, 4.152], [6.577, 9.53, 11.4], [1.263, 0.462, 8.573], [13.215, 3.582, 3.757], [11.196, 2.394, 6.936], [0.234, 11.918, 1.581], [12.564, 0.078, 3.091], [7.645, 5.328, 9.244], [13.59, 9.399, 13.259], [11.218, 14.085, 5.147], [12.065, 12.283, 1.811], [9.24, 14.145, 3.686], [11.45, 11.77, 6.024], [4.599, 8.506, 5.834], [9.523, 13.398, 13.417]], "Ge": [[2.045, 3.612, 13.471], [7.194, 3.139, 10.302], [8.591, 10.844, 10.875], [5.494, 3.616, 12.029], [8.779, 3.105, 13.54], [12.08, 11.543, 10.136], [3.743, 10.825, 13.054], [13.958, 8.285, 9.127], [12.947, 8.53, 1.243], [1.798, 6.786, 1.741], [5.285, 8.117, 8.169], [8.684, 2.245, 6.819], [11.974, 11.153, 12.586], [3.432, 2.365, 11.811], [13.188, 7.719, 4.987], [7.85, 12.311, 4.433], [6.392, 5.932, 0.204], [3.831, 13.912, 3.407], [9.476, 3.266, 3.509], [7.687, 0.081, 7.887], [10.323, 5.774, 1.177], [13.199, 3.272, 10.512], [5.164, 10.373, 2.566], [13.242, 5.794, 13.314], [0.054, 5.522, 4.846], [9.518, 14.174, 11.06], [3.804, 14.152, 11.572]], "Te": [[14.171, 9.726, 3.218], [3.447, 11.446, 4.196], [2.544, 13.078, 13.637], [0.751, 4.127, 6.953], [4.986, 6.139, 12.095], [2.742, 3.293, 9.498], [5.856, 14.18, 1.791], [14.119, 2.484, 0.043], [7.056, 8.6, 3.011], [3.85, 1.045, 5.578], [14.162, 0.821, 10.807], [5.655, 1.556, 8.903], [11.863, 7.717, 12.187], [12.06, 8.069, 7.309], [8.86, 5.711, 13.047], [3.233, 4.482, 1.316], [1.43, 5.936, 12.319], [7.735, 8.674, 7.493], [10.479, 2.419, 1.187], [6.302, 3.136, 0.2], [11.307, 4.197, 8.914], [12.171, 13.557, 13.754], [6.155, 12.812, 6.364], [3.753, 9.098, 0.717], [10.344, 8.557, 1.609], [10.879, 6.986, 4.012], [9.608, 10.444, 4.71], [1.875, 7.37, 7.953], [8.064, 5.264, 2.73], [0.139, 12.78, 7.137]]}}, "structure_relaxed_by_dft": {"cubic_cell_side_angstrom": 14.284, "positions_angstrom": {"As": [[2.374, 6.408, 4.075], [0.812, 4.876, 9.945], [12.36, 3.615, 12.807], [6.201, 13.617, 12.179], [7.817, 6.922, 5.742], [9.816, 12.121, 7.844], [7.562, 4.651, 6.993], [7.157, 11.931, 2.094], [0.014, 2.062, 5.281], [0.542, 13.376, 3.447], [11.233, 13.725, 9.197], [2.234, 8.513, 5.476], [10.309, 10.08, 9.252], [4.932, 10.261, 9.662], [6.105, 11.299, 13.084], [5.463, 6.541, 5.084], [7.485, 12.978, 10.16], [5.089, 4.661, 6.747], [9.574, 10.944, 13.111], [5.012, 5.825, 8.991], [9.326, 2.382, 11.191], [7.962, 1.718, 4.784], [11.264, 4.17, 5.026], [14.213, 10.979, 8.86], [2.976, 13.196, 9.395], [2.877, 9.718, 10.965], [1.934, 0.772, 2.249], [13.423, 6.189, 1.388], [1.431, 11.743, 10.685], [2.137, 2.443, 4.095], [6.536, 9.503, 11.409], [1.273, 0.526, 8.515], [13.288, 3.694, 3.692], [11.295, 2.599, 6.969], [0.055, 11.903, 1.51], [12.557, 0.097, 3.181], [7.483, 5.391, 9.339], [13.608, 9.512, 13.295], [11.25, 14.06, 5.283], [11.935, 12.392, 1.828], [9.245, 14.129, 3.868], [11.458, 11.693, 6.03], [4.695, 8.724, 5.876], [9.412, 13.434, 13.308]], "Ge": [[2.125, 3.63, 13.612], [7.139, 3.088, 10.244], [8.549, 10.817, 10.849], [5.536, 3.568, 12.061], [8.834, 3.065, 13.577], [12.106, 11.581, 10.091], [3.717, 10.763, 13.085], [14.046, 8.386, 9.101], [12.801, 8.571, 1.228], [1.708, 6.941, 1.644], [5.185, 8.215, 8.24], [8.766, 2.282, 7.13], [11.983, 11.253, 12.55], [3.448, 2.332, 11.912], [13.191, 7.697, 5.099], [7.834, 12.225, 4.465], [6.514, 5.941, 0.221], [3.863, 13.903, 3.31], [9.438, 3.226, 3.586], [7.616, 14.105, 7.794], [10.351, 5.744, 1.282], [13.29, 3.277, 10.545], [5.351, 10.331, 2.44], [13.281, 5.852, 13.269], [0.193, 5.569, 4.865], [9.464, 14.188, 10.94], [3.792, 14.137, 11.604]], "Te": [[13.947, 9.845, 3.252], [3.311, 11.38, 3.698], [2.567, 13.035, 13.685], [0.912, 4.005, 6.857], [5.042, 6.103, 12.154], [2.829, 3.205, 9.55], [5.968, 14.209, 1.805], [14.196, 2.483, 0.062], [7.072, 8.562, 3.153], [3.779, 0.928, 5.569], [14.132, 0.793, 10.745], [5.661, 1.482, 8.792], [12.029, 7.803, 12.01], [12.027, 7.942, 7.456], [8.96, 5.665, 13.06], [3.241, 4.613, 1.458], [1.505, 5.886, 12.32], [7.753, 8.586, 7.792], [10.472, 2.335, 1.279], [6.349, 3.152, 0.245], [11.43, 4.308, 8.979], [12.012, 13.67, 13.756], [5.965, 12.595, 6.276], [4.19, 8.878, 0.565], [10.195, 8.529, 1.504], [10.948, 6.827, 4.041], [9.624, 10.369, 4.675], [1.884, 7.307, 7.79], [8.004, 5.234, 2.823], [0.196, 12.881, 7.031]]}}, "run_times": ["melt and quench on a learned NEP in LAMMPS, and an anneal on PET-MAD-S 1.6, 6 runs (97 to 101 atoms): 859 to 997 s each on 4 vCPUs (AMD EPYC).", "r²SCAN+rVV10 relaxation in VASP, 6 runs (97 to 101 atoms): 573 to 1,007 s each on 16 vCPUs (AMD EPYC, Intel Xeon).", "r²SCAN response to a field in VASP, with no result: 111 s on 16 vCPUs (AMD EPYC).", "r²SCAN+rVV10 elastic constants in VASP, 6 runs (97 to 101 atoms): 709 to 1,263 s each on 16 vCPUs (AMD EPYC, Intel Xeon).", "HSE06 levels in VASP, 4 runs (97 to 101 atoms): 154 to 216 s each on 16 vCPUs (AMD EPYC, Intel Xeon).", "r²SCAN optical spectrum in VASP, 4 runs (97 to 101 atoms): 384 to 820 s each on 16 vCPUs (AMD EPYC, Intel Xeon).", "r²SCAN response to a field in VASP, 3 runs (99 to 101 atoms): 1,943 to 4,245 s each on 16 vCPUs (AMD EPYC, Intel Xeon).", "r²SCAN+rVV10 force constants in VASP, 3 runs (99 to 101 atoms): 456 to 649 s each on 16 vCPUs (AMD EPYC, Intel Xeon)."]}